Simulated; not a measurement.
{"formula": "KMn(SO4)2", "space_group": "C2/m", "property": "refractive index and optical absorption", "method": {"name": "r²SCAN+U by independent particles, moved to HSE06's gap, without excitons, local fields, phonons or spin–orbit coupling", "program": "dft", "known_error": "We have no test on magnets, and in our tests on 54 other crystals with direct gaps over 1.2 eV, it missed the refractive index measured below the gap by 3% on average."}, "notes": ["In a magnet one shift for all transitions is crude, and those within an ion's own shell, which colour many such crystals, are missing.", "The onsets share the error of HSE06's gap. In our tests on 44 magnetic insulators of 3d metals, HSE06 missed the measured gap, mostly an edge of absorption, by 0.7 eV on average, and was usually too wide.", "The remaining notes are on the crystal's structure and ground state.", "In our tests on oxides, the gap in r²SCAN with a U missed measured ones by 0.5 eV on average, and was about as often too wide as too narrow.", "r²SCAN+U can choose the wrong magnetic order, or give one to a crystal that really has none."], "caution": "Some of these results are doubtful; see the notes after them.", "structure": {"cell": {"a": 8.441, "b": 5.09, "c": 7.818, "beta": 92.22}, "sites": [["K", "2a", 0, 0, 0], ["Mn", "2c", 0, 0, 0.5], ["S", "4i", 0.3716, 0, 0.6982], ["O", "4i", 0.2492, 0, 0.5628], ["O", "4i", 0.3168, 0, 0.8714], ["O", "8j", 0.023, 0.2623, 0.3209]], "relaxed_in": "r²SCAN+U (U = 1.7 eV on Mn)", "starting_structure": "a calculated one, made by putting other elements into a structure from the Materials Project or the Crystallography Open Database and relaxing it with the learned potential PET-OMat"}, "values": {"refractive_index_at_long_wavelengths": 1.68, "electronic_permittivity": 2.84, "refractive_index_at_589_nm": 1.73, "refractive_index_at_589_nm_by_polarisation": {"at 24° from a": 1.59, "at 29° from c": 1.79, "at 20° from b": 1.81}, "birefringence_at_long_wavelengths": 0.16, "birefringence_at_589_nm": 0.213, "abbe_number": 15, "onset_of_direct_absorption_at_1_per_μm_eV": 3.04, "onset_above_band_gap_eV": 0.04, "onset_of_direct_absorption_at_10_per_μm_eV": 3.73, "direct_absorption_at_589_nm_per_μm": 0, "efficiency_of_an_ideal_solar_cell_0.5_μm_thick_by_direct_absorption_percent": 3.1}, "ground_state": {"method": "r²SCAN+U", "program": "dft", "energy_above_hull_meV_per_atom": 0, "magnetic_order": "antiferromagnetic"}, "notes_on_the_results": {"notes": ["Every transition is moved up by 1.51 eV, which makes the least direct gap 3.04 eV, as in HSE06. The band gap in HSE06 is 3.00 eV, and without phonons nothing is absorbed between the two.", "The transition across r²SCAN+U's least direct gap is forbidden or nearly so: its Kane energy 2|p|²/m is under 0.01 eV. No transition at that point up to 3.0 eV higher has a mean Kane energy of 1 eV.", "Some polarisation reaches 1 per μm at 3.04 eV, but from 4.58 to 5.26 eV none does, and only at 5.36 eV do they all. The first polarisation lies at 48° from a and the last at 22° from a, 52° apart. In between, the strongest absorption falls back to 0.00 per μm, at 4.72 eV.", "Up to 10 eV, the mean ε₂, smoothed by 0.1 eV, has 5 peaks, of which the lowest in energy and the most prominent are 3.0 at 3.9 eV, 1.7 at 6.2 eV, 1.3 at 6.8 eV and 0.73 at 8.4 eV.", "Sunlight (AM1.5G) offers 1.9 mA/cm² above the band gap of 3.00 eV, of which a film 500 nm thick on a mirror, with no reflection at its front, absorbs 1.2. With only the radiative loss of a perfect absorber with that gap, a film's efficiency would be 3.1%.", "A weaker band lies below the main absorption, and the onset at 1 per μm may be either's."]}, "run_times": {"this_property": ["HSE06 single point with band energies (24 atoms, 30 k-points, bands at 8 k-points, spin-polarised): 74 s on 16 vCPUs (Intel Xeon).", "r²SCAN+U single point with independent-particle optics (24 atoms, 128 k-points, 166 bands, k·p interpolation between the k-points, spin-polarised): 2.4 min on 16 vCPUs (Intel Xeon).", "r²SCAN+U single point with independent-particle optics (24 atoms, 128 k-points, 1 k-point for the optics, 45 empty bands, spin-polarised): 44 s on 16 vCPUs (Intel Xeon).", "Together these used 70 vCPU-minutes."]}}